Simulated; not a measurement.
{"formula": "Bi4MgO9", "space_group": "P2/c", "property": "effective masses", "method": {"name": "r²SCAN without spin–orbit coupling or phonons, as the bare bands' conductivity masses, averaged over each edge's carriers at 300 K", "program": "The DFT code and BoltzTraP2 26.3.1", "known_error": "In our tests against HSE06 with spin–orbit coupling, r²SCAN's mean masses were 8% off for the electrons of 12 semiconductors and 13% off for the holes of nine, which were mostly too light."}, "notes": ["A carrier's mass is the harmonic mean over directions.", "The distance to the next band is the least at one k-point, among the states within 0.1 eV of the edge.", "Coordinates of k are in the reciprocal axes of the conventional cell.", "The remaining notes are on the crystal's structure and ground state.", "The gap in r²SCAN is typically 20 to 30% too narrow, by our tests."], "values": {"electron_mass_mₑ": 0.98, "electron_masses_by_direction_mₑ": {"at 5° from the normal to the ab plane": 0.76, "at 5° from a": 1.0, "along b": 1.3}, "electron_density_of_states_mass_mₑ": 0.97, "effective_density_of_conduction_states_at_300_K_per_cm3": 2.4e+19, "conduction_bottom_at": "zone-boundary point k = (0.5, 0.5, 0)", "distance_to_the_next_conduction_band_eV": 0.74, "hole_mass_mₑ": 2.7, "hole_masses_by_direction_mₑ": {"along b": 1.8, "at 11° from a": 2.1, "at 11° from the normal to the ab plane": 9.6}, "hole_density_of_states_mass_mₑ": 2.8, "effective_density_of_valence_states_at_300_K_per_cm3": 1.2e+20, "valence_top_at": "zone-boundary point k = (0, 0.5, 0)", "distance_to_the_next_valence_band_eV": 0.0}, "structure": {"cell": {"a": 8.258, "b": 5.659, "c": 11.153, "beta": 130.19}, "sites": [["Bi", "4g", 0.2007, 0.1928, 0.0534], ["Bi", "4g", 0.3741, 0.2682, 0.8515], ["Mg", "2e", 0, 0.2687, 0.25], ["O", "2f", 0.5, 0.0618, 0.25], ["O", "4g", 0.1282, 0.1391, 0.6141], ["O", "4g", 0.1875, 0.3842, 0.2022], ["O", "4g", 0.2405, 0.0095, 0.4132], ["O", "4g", 0.2566, 0.4631, 0.9566]], "relaxed_in": "r²SCAN", "starting_structure": "a calculated one from the Materials Project"}, "ground_state": {"method": "r²SCAN", "program": "dft", "energy_above_hull_meV_per_atom": 68, "magnetic_order": "none"}, "run_times": {"this_property": ["r²SCAN single point with band energies, 5 runs (28 atoms, 24 k-points): from 17 s (bands at 46 k-points) to 39 s (bands at 320 k-points) on 16 vCPUs (AMD EPYC), summing to 2.7 min.", "BoltzTraP2, band interpolation and Boltzmann transport (28 atoms, 6 bands, 552 irreducible k-points): 4 s on 4 vCPUs (AMD EPYC).", "Together these used 43 vCPU-minutes."]}}